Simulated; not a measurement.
{"film": "Ir", "face": "Ir(111)", "precursor": "Ir(MeCp)(cod)", "co_reactants": ["HI", "H2"], "abbreviations": {"MeCpH": "1-methylcyclopentadiene, C6H8", "MeCp": "methylcyclopentadienyl, C6H7", "cod": "1,5-cyclooctadiene, C8H12"}, "about": "A calculated cycle of thermal atomic layer deposition (ALD), in growth on one face of the film itself, so it says nothing of nucleation on another material. Its values are calculated, and use a measurement only where they say so. The precursor and the process may never have been tried, and volatility wasn't calculated. * marks an adsorbed species, (g) a gas and (s) a solid. Formulas show which atoms are joined, and no multiple bonds.", "caveat": "In rev-vdW-DF2's tests of this slab with Cl, CO and an adatom, a finer k-mesh than the energies' moved an energy of adsorption by up to 0.02 eV (1.0%), a wider cell (where the site was the same) by 0.05 eV (2.3%), and more held layers by 0.06 eV (2.9%), where the percentages are of those energies' mean size.", "series": ["Thermal ALD on Ir(111) with HI and then H2, in which the metal's precursor changes", "Thermal ALD on Ir(111) from Ir(MeCp)(cod), in which the co-reactant changes", "Thermal ALD from Ir(MeCp)(cod) and HI and then H2, in which the film or its face changes"], "conditions": "Ir(MeCp)(cod) at 10 Pa for 2 s, then HI at 100 Pa for 10 s, then H2 at 100 Pa for 10 s, each followed by 5 s in vacuum.", "method": {"slab": "The slab was cut from the crystal at rev-vdW-DF2's lattice (a = 3.859 Å), and is 11.1 Å thick, with its lowest 67% of atoms held.", "dft": "Plane-wave PAW DFT in our DFT code. Each adsorbed fragment and each step was calculated alone on a slab about 11 to 14 Å wide. Learned potentials proposed poses and paths, and rev-vdW-DF2 gave the structures and the adsorbates' harmonic vibrations. r²SCAN+rVV10, optB88-vdW and RPBE are single points on those. optB88-vdW is close kin to rev-vdW-DF2, so their agreement shows little. RPBE has no dispersion, and can leave a molecule unbound on those structures, which acts as a false barrier to its landing, so its kinetics means little for bulky precursors.", "network": "The steps were listed by rule: the loss of each ligand, the scissions of small fragments, chosen transfers of H and of ligands, and the ways to volatile products. A step outside that list may be faster. A metal complex or silane that any of our cycles doses is taken only in the pose in which it lands, even where a step makes it on the face. Some have a form that is lower by 0.2 to about 2 eV, so such a step can be far too slow. A larger ligand breaks down only by the one or two routes that a rough search with the learned potential PET-MAD found easiest, and takes H in one order. That choice matters: for one Ru precursor, adding other cycles' carbon fragments cut the growth 7 to 600 times, and the precursor's own deposition thousands of times.", "rates": "Harmonic transition-state theory, on the adsorbates' own modes less a saddle's lowest, with those under 50 cm⁻¹ raised to that, and ideal gases with their full entropy. There's no tunnelling, and equivalent paths count once. Diffusion and a molecule's landing in its adsorbed state are assumed to have no barrier. An atom joins or leaves a solid, with no barrier, as a bare adatom. On a flat face a lone one usually lies well above the solid, so the last ligand may leave more easily at a real step or island. A metal atom can also do so with one of the face's O, as at a kink, and in a further run with one halogen. Either can give etching, which may or may not be real. Where DFT's layers of a compound film's own elements, or of Al or Zn, gather into islands, atoms also pass straight between those and the solids, which can speed etching as well as growth, though a step's values are a lone adatom's. Other atoms first have to leave theirs.", "simulation": "Our own mean-field rate equations, with 15 sites a nm² and nothing fitted to measurements, ran from the clean face for up to 100 cycles. Residues can go on building up for thousands, so even a growth that isn't marked as still changing may later fall, or stop. By-products never return, one with a metal, Si or B but no C or H leaves no faster than its vapour pressure in that functional allows (where it isn't also a reactant, and the calculated solids and 100 Pa of O2 can make it up; RPBE's is often many powers of ten above the others', and can give false etching), and the face keeps its structure. In a cycle, residues stay on top and block the face, and a solid that their chemical potentials favour is only noted. The precursor was also run by itself, on the steps that all its cycles on this face share, and once more with its metal's carbides, nitrides, oxides and phosphides free to grow and one atomic layer of the film within reach. Any carbon of its own can also become graphite, with no barrier, in a third such run, and in no other. In those three its own O, and its N except on a nitride, are crowded as its other fragments are. No other solid has a surface of its own, so the model can miss the growth of an oxide that ends a real window. The cycles ended sooner only where they repeated exactly, or were very slow to integrate. Any others are marked as still changing if their deposit varied by over 5% plus 0.005 atoms a nm² in the last 30, unless they swing. A swing's mean can depend on the time steps. Bare foreign adatoms that are under 1e-20 a site name no solid, unless the face also holds islands of them, or bare carbon chains.", "crowding": "A fragment's binding weakens as in DFT's layers of it, or of one with the same two or more atoms other than H, and steeply beyond the densest, which a small cell can make too sharp for a large ligand. Any other, and NH3, is raised by the layer's spreading pressure times its van der Waals footprint, and if it's volatile by at most its binding. Any attraction in DFT's layers is left out, unless single atoms gather into islands. A gas with a calculated vapour pressure counts as volatile above 1e-4 Pa, a sharp switch that can itself start or stop the growth. Only this cycle's own layers lend their curves, so another cycle on this face may crowd the same fragment differently. A molecule that may lie on top of the layer takes almost no room, so one that evaporates slowly can pile up past a layer. A metal complex's saddle is raised as its reactants are, and any other by the mean of its two sides. There are no hydrogen bonds between unlike species, so NH3 and H2O are hindered too much. In 5678 of our rev-vdW-DF2 calculations of a fragment or a saddle in a layer of another, made after this rule was chosen, the mean rise was 0.52 eV, and 0.80 eV by this rule, whose mean error was 0.50 eV (77% of the rises' mean size). 40% of those layers were of O, CO, Cl or F, and 75% on pure metals. A full layer can jam, since a step's products need their whole size in it, which can give a false lack of growth. Growth can be very sensitive to those sizes: making one residue 7% smaller cut one cycle's a hundredfold, and giving fragments that differ only in H their own sizes, in place of one, moved some onsets by over 200 K, in several functionals alike. The model also assumes that H crowds only H, that bare metal atoms crowd only each other, that a co-reactant's own O, N, halogen, Si, B, Al or Zn species crowd only each other (but for O beside a halide or oxide precursor), and that all the rest crowd each other. In DFT's layers those groups do crowd each other. The assumption stands in for a real layer's defects and for reactions on top of it, so the groups' amounts can add up to more than a real face holds. One further run has a single group. Where a layer was calculated in two cells, and its lone fragment binds more strongly in the wider one than in the narrower, that gain counts as part of the crowding here, also for the fragments that take its curve, and so isn't in the printed steps."}, "checks_against_measurements": ["This model missed our pass mark against published processes (70% of each outcome right, and temperatures within 50 K, better than guessing their median and 75% in order). So did an earlier version, whose cases guided its changes. It ran at its own doses, on flat faces, and is fitted to no case, but wasn't built blind to any. Growth counted, self-limited or not, at any temperature that the paper tried, unless one foreign solid stayed favoured. The figures are rev-vdW-DF2's. Its new cases are too few for a pass. Of 6 processes that grew the metal, it grew it in 3, but all of those are just old cases with one more dose. In 6 that grew an oxide or a nitride, it grew no metal, but nothing else either. For 7 precursors, its temperatures of decomposition were a mean 219 K from the published ones (42% of the absolute temperature; +162 K with its sign), or 120 K (23%; +40 K) if their carbon can become graphite, against 85 K for guessing their median. Many of the published ones are only upper bounds, and one is disputed. On the old cases, which are no test of the changes, it grew the metal in 19 of the 24 that did (RPBE in 4, and rev-vdW-DF2 in 2 if every adsorbate crowds every other), and wrongly in 3 of the 11 that didn't. It was off by 78 K (16%; +58 K) in 18 lowest reported temperatures of growth, against 47 K for guessing, and by 267 K (50%; +255 K) in 8 of decomposition, or 126 K (24%; +37 K) with graphite, against 86 K. Temperatures outside 50 to 650 °C count as those ends, and without graphite 9 of the 15 precursors didn't decompose below 650 °C. Most of the processes that grew the metal burn the ligands of Ru, Rh or Ir, and none confirms the model's growth from a chloride, or of a silicide or an aluminide.", "Against the tabulated enthalpies of 26 whole reactions of 12 precursors (halides, carbonyls and RuO₄), for each molecule of precursor, the mean absolute error was 1.57 eV (47% of the mean size) in rev-vdW-DF2, 1.59 (47%) in r²SCAN+rVV10, 1.94 (57%) in optB88-vdW and 1.76 (52%) in RPBE. Every one was too far uphill in every method, so the methods' spread doesn't show this error. VASP repeated three of them in all but RPBE, and was a further 0.05 to 0.36 eV uphill (2% to 13% of the error). In rev-vdW-DF2, 93 differences between them of over 0.3 eV (5.1 on average) were 15% off, and 95% had the right sign. So rev-vdW-DF2 missed our pass mark (0.5 eV and 15%). For 3 that burn two precursors' ligands, the mean absolute error was 5.53 eV (8.9% of the mean size) in rev-vdW-DF2, 4.46 (7.1%) in r²SCAN+rVV10, 5.67 (9.1%) in optB88-vdW and 4.88 (7.8%) in RPBE. So rev-vdW-DF2 missed our pass mark (the same).", "Against 15 barriers of small molecules on Ru, Rh, Ir and NiAl, derived from measurements (three are those of functionals that match molecular beams, one of them RPBE), the mean absolute error was 0.41 eV (46% of the mean size) in rev-vdW-DF2, 0.50 (55%) in r²SCAN+rVV10, 0.35 (39%) in optB88-vdW and 0.16 (18%) in RPBE. On average rev-vdW-DF2 put the 7 from the gas 0.56 eV (77%) too low, the 5 splittings on the surface 0.29 eV (31%) too low and the 3 recombinations 0.28 eV (22%) too high. In rev-vdW-DF2, 29 differences between them of over 0.2 eV (0.87 on average) were 58% off, and 86% had the right sign. So rev-vdW-DF2 missed our pass mark (0.2 eV and 25%, with differences under 50% off and 85% right in sign). RPBE met it. Trends between faces are barely tested. No measured case had a halogen, a precursor or a large ligand, or was on Mo or a silicide.", "Against 9 binding energies of H, O and small molecules on Ru, Rh and Ir, derived from measurements, the mean absolute error was 0.33 eV (29% of the mean size) in rev-vdW-DF2, 0.49 (43%) in r²SCAN+rVV10, 0.33 (29%) in optB88-vdW and 0.29 (25%) in RPBE. In rev-vdW-DF2, all of them were too strong. RPBE's error is mostly that of NH₃ and two alkanes, which it binds too weakly or not at all. In rev-vdW-DF2, 7 differences between them of over 0.2 eV (0.61 on average) were 25% off, and 100% had the right sign. So rev-vdW-DF2 missed our pass mark (0.2 eV and 25%, with differences under 50% off and 85% right in sign). Trends between faces are barely tested. No measured case had a halogen, a precursor or a large ligand, or was on Mo or a compound."], "this_network": {"fragments": 76, "steps": {"with a saddle": 88, "with no saddle on their lowest proposed path": 1, "with an estimated top": 3, "dropped, since a fragment of theirs falls apart by itself": 2}, "layers": 9}, "how_steps_are_given": "Each functional's list is the reaction energy and the barrier (electronic, in eV), and log10 of the rate constant per second at 200, 300 and 400 °C. All are for the bare face, and count from reactants that lie apart, so crowding changes them. A rate is the constant times each reactant's coverage, and a landing's is for one site at its dose's pressure. The bonds and the prefactor are rev-vdW-DF2's, and the prefactor goes with the electronic barrier at 300 °C. The lists of fastest steps rank only scissions, chosen transfers and desorption, and not additions or most other reverse steps, which may be faster.", "cycle": {"simulation": "rev-vdW-DF2's at 400 °C", "outcome": "self-limited growth, with solid C favoured", "its last cycle's balance for each Ir atom, to two figures, without traces but with side reactions, which an endless supply of gas can make huge": "Ir(MeCp)(cod)(g) + 690000 HI(g) → Ir(s) + 1.1 C2H4(g) + 340000 H2(g) + 340000 I2(g) + 12 CH4(g) + 84 I(g)", "doubt": "For its gases to leave at 400 °C, the model's crowding has to weaken their binding: I2's by at least 1.7 eV and I's by at least 1.1 eV. On a real face they may stay, or react in another way.", "route": "One closed route along that cycle's net flows, for one unit of Ir. Others run beside it, so its net reaction needn't be the balance. On balance this route takes up no HI.", "net": {"reaction": "Ir(MeCp)(cod)(g) + 37/2 H2(g) → Ir(s) + 14 CH4(g)", "electronic energy, and free energy at 200, 300 and 400 °C with each gas at 1 bar, in eV": {"rev-vdW-DF2": [-14.79, -10.08, -9.65, -9.15], "r²SCAN+rVV10": [-16.59, -11.88, -11.45, -10.95], "optB88-vdW": [-14.78, -10.07, -9.64, -9.14], "RPBE": [-16.85, -12.14, -11.71, -11.22]}, "agreement": "The functionals agree on the sign at 300 °C, where they differ by up to 2.07 eV, or 20% of its mean size.", "by_other_methods": {"about": "Enthalpy at 298 K, partly from measurement. The gases and the solid's free atoms are in each method, in Gaussians, with rev-vdW-DF2's vibrations. The atoms condense by their elements' measured enthalpies of sublimation (CRC Handbook, 2000), and a compound forms from its elements in rev-vdW-DF2. It has no spin–orbit coupling, whose lowering of a heavy atom would put deposition further downhill. No rate or simulation uses it. Against the tabulated enthalpies of 12 reductions of gaseous halides and oxides by H₂, the mean absolute error was 0.46 eV (20% of the mean size) in ωB97M-V, 0.55 (23%) in ωB97M(2) and 0.35 (15%) in CCSD(T). So ωB97M-V missed our pass mark (0.5 eV and 15%). On the 26 reactions by which the slabs' methods were checked, the mean absolute error was 0.72 eV (21% of the mean size) in ωB97M-V, 0.85 (25%) in ωB97M(2) and 0.32 (9.4%) in CCSD(T). On the 3 that burn ligands, the mean absolute error was 1.68 eV (2.7% of the mean size) in ωB97M-V, 1.68 (2.7%) in ωB97M(2) and 0.32 (2.1%) in CCSD(T) (on the 1 that gave a value). No scored case had Rh or Ir.", "enthalpy_at_25_°C_eV": {"CCSD(T)": -12.64, "ωB97M-V": -13.34, "ωB97M(2)": -12.47}}}, "doses": [{"dose": "Ir(MeCp)(cod)", "sum": "Ir(MeCp)(cod)(g) + C* → Ir(s) + CCHCHCHC* + 5/2 CCHCHC* + 11/2 H2(g)", "steps": [{"step": "Ir(MeCp)(cod)(g) → Ir(MeCp)(cod)*", "rev-vdW-DF2": [-1.29, 0.0, 3.6, 3.6, 3.5], "r²SCAN+rVV10": [-1.65, 0.0, 3.6, 3.6, 3.5], "optB88-vdW": [-1.37, 0.0, 3.6, 3.6, 3.5], "RPBE": [0.44, 0.44, -6.0, -5.1, -4.5]}, {"step": "Ir(MeCp)(cod)* → Ir(cyclo[CCH2CH2CHCHCH2CH2CH])(MeCp)* + H*", "note": "Its lowest proposed path had no saddle. Any further barrier is the height of a pose on that path over the lowest one.", "rev-vdW-DF2": [-2.64, 10.0, 10.4, 10.7], "r²SCAN+rVV10": [-3.0, 0.13, 12.0, 12.0, 12.1], "optB88-vdW": [-2.48, 0.55, 7.5, 8.3, 8.9], "RPBE": [-1.18, 1.57, -3.4, -0.6, 1.3], "log10_prefactor": 13.1}, {"step": "Ir(cyclo[CCH2CH2CHCHCH2CH2CH])(MeCp)* → Ir(MeCp)* + cyclo[CCH2CH2CHCHCH2CH2CH]*", "note": "Its top isn't a converged saddle, but is held where a learned potential's was.", "rev-vdW-DF2": [0.08, 1.78, -4.5, -1.2, 1.1], "r²SCAN+rVV10": [0.06, 1.84, -5.1, -1.7, 0.7], "optB88-vdW": [0.09, 1.72, -3.8, -0.7, 1.6], "RPBE": [-0.41, 1.53, -1.9, 0.9, 2.9], "log10_prefactor": 14.4}, {"step": "cyclo[CCH2CH2CHCHCH2CH2CH]* → cyclo[CCH2CH2CHCCH2CH2CH]* + H*", "rev-vdW-DF2": [-0.47, 0.14, 12.6, 12.7, 12.7], "r²SCAN+rVV10": [-0.57, 0.07, 13.0, 13.1, 13.1], "optB88-vdW": [-0.37, 0.25, 11.4, 11.7, 11.8], "RPBE": [-0.28, 0.3, 10.9, 11.2, 11.5], "bonds_at_the_saddle": "C–H 1.40 Å", "log10_prefactor": 13.9}, {"step": "cyclo[CCH2CH2CHCCH2CH2CH]* → cyclo[CCH2CH2CHCCHCH2CH]* + H*", "rev-vdW-DF2": [-0.38, 0.32, 10.5, 11.0, 11.3], "r²SCAN+rVV10": [-0.43, 0.3, 10.7, 11.1, 11.4], "optB88-vdW": [-0.33, 0.41, 9.6, 10.2, 10.7], "RPBE": [-0.3, 0.4, 9.7, 10.3, 10.7], "bonds_at_the_saddle": "C–H 1.51 Å", "log10_prefactor": 13.8}, {"step": "cyclo[CCH2CH2CHCCHCH2CH]* → cyclo[CCCH2CH2CCHCH2CH]* + H*", "rev-vdW-DF2": [-0.29, 0.32, 10.6, 11.1, 11.4], "r²SCAN+rVV10": [-0.42, 0.21, 11.7, 12.0, 12.2], "optB88-vdW": [-0.24, 0.41, 9.7, 10.3, 10.8], "RPBE": [-0.27, 0.36, 10.2, 10.8, 11.2], "bonds_at_the_saddle": "C–H 1.46 Å", "log10_prefactor": 13.9}, {"step": "cyclo[CCCH2CH2CCHCH2CH]* → cyclo[CCCH2CH2CCCH2CH]* + H*", "rev-vdW-DF2": [-0.07, 0.69, 6.9, 8.0, 8.8], "r²SCAN+rVV10": [-0.18, 0.62, 7.6, 8.6, 9.3], "optB88-vdW": [-0.02, 0.77, 6.0, 7.3, 8.2], "RPBE": [-0.04, 0.74, 6.3, 7.5, 8.4], "bonds_at_the_saddle": "C–H 1.39 Å", "log10_prefactor": 14.0}, {"step": "cyclo[CCCH2CH2CCCH2CH]* → CCH2CH2CCCH2CHC*", "rev-vdW-DF2": [-0.8, 1.03, 2.8, 4.6, 5.9], "r²SCAN+rVV10": [-0.93, 1.01, 2.9, 4.7, 6.0], "optB88-vdW": [-0.78, 1.07, 2.3, 4.3, 5.6], "RPBE": [-0.93, 1.03, 2.8, 4.6, 5.9], "bonds_at_the_saddle": "C–C 1.93 Å", "log10_prefactor": 13.6}, {"step": "CCH2CH2CCCH2CHC* → CCH2CH2CCCHCHC* + H*", "rev-vdW-DF2": [0.07, 1.09, 3.6, 5.4, 6.6], "r²SCAN+rVV10": [0.11, 1.2, 2.4, 4.3, 5.7], "optB88-vdW": [0.02, 1.11, 3.4, 5.1, 6.4], "RPBE": [0.02, 1.12, 3.2, 5.0, 6.3], "bonds_at_the_saddle": "C–H 1.46 Å", "log10_prefactor": 14.9}, {"step": "CCH2CH2CCCHCHC* → CCH2CH2C* + CCHCHC*", "rev-vdW-DF2": [-0.35, 1.54, -2.4, 0.3, 2.3], "r²SCAN+rVV10": [-0.51, 1.61, -3.2, -0.3, 1.7], "optB88-vdW": [-0.17, 1.6, -3.1, -0.3, 1.8], "RPBE": [-0.23, 1.59, -3.0, -0.1, 1.9], "bonds_at_the_saddle": "C–C 1.94 Å", "log10_prefactor": 13.9}, {"step": "Ir(MeCp)* → Ir(cyclo[C(CH2)CHCHCHCH])* + H*", "rev-vdW-DF2": [0.12, 0.96, 3.4, 4.9, 6.0], "r²SCAN+rVV10": [0.01, 1.03, 2.7, 4.4, 5.5], "optB88-vdW": [0.18, 0.98, 3.2, 4.8, 5.9], "RPBE": [0.49, 1.1, 1.9, 3.7, 5.0], "bonds_at_the_saddle": "C–H 1.94 Å", "log10_prefactor": 13.4}, {"step": "Ir(cyclo[C(CH2)CHCHCHCH])* → Ir* + cyclo[C(CH2)CHCHCHCH]*", "rev-vdW-DF2": [0.07, 1.01, 1.9, 3.5, 4.7], "r²SCAN+rVV10": [0.05, 1.06, 1.4, 3.1, 4.4], "optB88-vdW": [0.14, 1.14, 0.5, 2.4, 3.8], "RPBE": [0.63, 1.66, -5.0, -2.1, -0.1], "bonds_at_the_saddle": "Ir–C 2.20 Å", "log10_prefactor": 12.5}, {"step": "cyclo[C(CH2)CHCHCHCH]* → cyclo[C(CH)CHCHCHCH]* + H*", "rev-vdW-DF2": [0.59, 1.1, 2.6, 4.4, 5.7], "r²SCAN+rVV10": [0.54, 1.11, 2.6, 4.4, 5.7], "optB88-vdW": [0.68, 1.21, 1.4, 3.4, 4.9], "RPBE": [0.67, 1.19, 1.7, 3.7, 5.1], "bonds_at_the_saddle": "C–H 1.51 Å", "log10_prefactor": 14.1}, {"step": "cyclo[C(CH)CHCHCHCH]* → cyclo[C(C)CHCHCHCH]* + H*", "rev-vdW-DF2": [0.02, 0.63, 7.7, 8.7, 9.4], "r²SCAN+rVV10": [-0.04, 0.61, 8.0, 8.9, 9.6], "optB88-vdW": [0.08, 0.71, 6.9, 8.0, 8.8], "RPBE": [0.07, 0.69, 7.1, 8.2, 9.0], "bonds_at_the_saddle": "C–H 1.49 Å", "log10_prefactor": 14.3}, {"step": "cyclo[C(C)CHCHCHCH]* → cyclo[C(C)CCHCHCH]* + H*", "rev-vdW-DF2": [0.34, 0.98, 4.6, 6.3, 7.4], "r²SCAN+rVV10": [0.34, 1.02, 4.2, 5.9, 7.1], "optB88-vdW": [0.28, 0.96, 4.9, 6.5, 7.6], "RPBE": [0.17, 0.84, 6.1, 7.5, 8.5], "bonds_at_the_saddle": "C–H 1.47 Å", "log10_prefactor": 14.9}, {"step": "cyclo[C(C)CCHCHCH]* → CCHCHCHCC*", "rev-vdW-DF2": [-0.29, 0.95, 4.1, 5.8, 7.0], "r²SCAN+rVV10": [-0.3, 1.03, 3.2, 5.1, 6.4], "optB88-vdW": [-0.37, 0.93, 4.3, 6.0, 7.2], "RPBE": [-0.51, 0.8, 5.7, 7.1, 8.2], "bonds_at_the_saddle": "C–C 1.96 Å", "log10_prefactor": 14.2}, {"step": "CCHCHCHCC* → CCHCHCHC* + C*", "rev-vdW-DF2": [-0.56, 0.9, 4.0, 5.6, 6.7], "r²SCAN+rVV10": [-0.75, 0.92, 3.8, 5.4, 6.6], "optB88-vdW": [-0.4, 1.0, 3.0, 4.8, 6.0], "RPBE": [-0.23, 1.04, 2.5, 4.4, 5.7], "bonds_at_the_saddle": "C–C 1.92 Å", "log10_prefactor": 13.5}, {"step": "CCH2CH2C* → CCH2CHC* + H*", "rev-vdW-DF2": [0.28, 0.99, 3.7, 5.4, 6.5], "r²SCAN+rVV10": [0.16, 0.93, 4.4, 5.9, 6.9], "optB88-vdW": [0.35, 1.08, 2.8, 4.6, 5.9], "RPBE": [0.43, 1.15, 2.1, 4.0, 5.3], "bonds_at_the_saddle": "C–H 1.63 Å", "log10_prefactor": 14.1}, {"step": "CCH2CHC* → CCHCHC* + H*", "rev-vdW-DF2": [-0.14, 0.8, 5.8, 7.1, 8.0], "r²SCAN+rVV10": [-0.23, 0.75, 6.4, 7.6, 8.4], "optB88-vdW": [-0.08, 0.9, 4.8, 6.2, 7.3], "RPBE": [-0.02, 0.93, 4.5, 6.0, 7.0], "bonds_at_the_saddle": "C–H 1.47 Å", "log10_prefactor": 14.1}, {"step": "C* + H* → CH*", "rev-vdW-DF2": [-0.47, 0.63, 6.5, 7.6, 8.4], "r²SCAN+rVV10": [-0.37, 0.68, 6.0, 7.2, 8.1], "optB88-vdW": [-0.5, 0.66, 6.2, 7.3, 8.2], "RPBE": [-0.54, 0.62, 6.6, 7.7, 8.5], "bonds_at_the_saddle": "C–H 1.53 Å", "log10_prefactor": 13.2}, {"step": "CH* + C* → CHC*", "times": "1/2", "rev-vdW-DF2": [0.72, 1.44, -2.3, 0.4, 2.3], "r²SCAN+rVV10": [0.79, 1.53, -3.2, -0.4, 1.6], "optB88-vdW": [0.68, 1.41, -2.0, 0.6, 2.5], "RPBE": [0.65, 1.41, -2.0, 0.7, 2.5], "bonds_at_the_saddle": "C–C 2.29 Å", "log10_prefactor": 13.0}, {"step": "CHC* + CH* → CHCHC*", "times": "1/2", "rev-vdW-DF2": [0.0, 1.27, -0.5, 1.8, 3.4], "r²SCAN+rVV10": [0.08, 1.4, -1.9, 0.7, 2.5], "optB88-vdW": [-0.05, 1.25, -0.3, 2.0, 3.6], "RPBE": [-0.01, 1.27, -0.6, 1.8, 3.4], "bonds_at_the_saddle": "C–C 2.00 Å", "log10_prefactor": 13.0}, {"step": "CHCHC* + C* → CCHCHC*", "times": "1/2", "rev-vdW-DF2": [-0.53, 1.12, 1.2, 3.2, 4.7], "r²SCAN+rVV10": [-0.42, 1.27, -0.4, 1.9, 3.6], "optB88-vdW": [-0.54, 1.12, 1.2, 3.3, 4.7], "RPBE": [-0.57, 1.12, 1.2, 3.3, 4.7], "bonds_at_the_saddle": "C–C 2.13 Å", "log10_prefactor": 13.1}, {"step": "2 H* → H2*", "times": "11/2", "rev-vdW-DF2": [0.96, 1.01, 4.0, 6.0, 7.3], "r²SCAN+rVV10": [1.18, 1.19, 2.2, 4.4, 6.0], "optB88-vdW": [0.88, 0.95, 4.7, 6.5, 7.8], "RPBE": [0.77, 0.93, 4.9, 6.7, 7.9], "bonds_at_the_saddle": "H–H 0.76 Å", "log10_prefactor": 14.9}, {"step": "H2* → H2(g)", "times": "11/2", "rev-vdW-DF2": [0.05, 0.05, 11.1, 11.0, 11.0], "r²SCAN+rVV10": [0.06, 0.06, 11.0, 10.9, 10.9], "optB88-vdW": [0.06, 0.06, 11.0, 10.9, 10.9], "RPBE": [-0.02, 0.0, 11.8, 11.6, 11.5], "log10_prefactor": 11.4}, {"step": "Ir* → Ir(s)", "reaction_energy_eV": {"rev-vdW-DF2": -1.83, "r²SCAN+rVV10": -1.93, "optB88-vdW": -1.73, "RPBE": -1.72}}]}, {"dose": "H2", "sum": "CCHCHCHC* + 5/2 CCHCHC* + 24 H2(g) → 14 CH4(g) + C*", "steps": [{"step": "CCHCHCHC* → CHCHCHC* + C*", "rev-vdW-DF2": [0.59, 1.66, -4.9, -1.9, 0.2], "r²SCAN+rVV10": [0.45, 1.64, -4.8, -1.8, 0.3], "optB88-vdW": [0.71, 1.67, -5.1, -2.1, 0.1], "RPBE": [0.73, 1.72, -5.6, -2.5, -0.3], "bonds_at_the_saddle": "C–C 2.58 Å", "log10_prefactor": 12.6}, {"step": "H2(g) → H2*", "times": "24", "rev-vdW-DF2": [-0.05, 0.0, 5.8, 5.7, 5.7], "r²SCAN+rVV10": [-0.06, 0.0, 5.8, 5.7, 5.7], "optB88-vdW": [-0.06, 0.0, 5.8, 5.7, 5.7], "RPBE": [0.02, 0.02, 5.8, 5.7, 5.7]}, {"step": "H2* → 2 H*", "times": "24", "rev-vdW-DF2": [-0.96, 0.06, 10.7, 10.8, 10.9], "r²SCAN+rVV10": [-1.18, 0.0, 11.3, 11.3, 11.3], "optB88-vdW": [-0.88, 0.07, 10.6, 10.7, 10.8], "RPBE": [-0.77, 0.16, 9.6, 9.9, 10.1], "bonds_at_the_saddle": "H–H 0.76 Å", "log10_prefactor": 11.3}, {"step": "CCHCHC* + H* → CHCHCHC*", "times": "5/2", "rev-vdW-DF2": [0.28, 0.6, 6.7, 7.8, 8.5], "r²SCAN+rVV10": [0.36, 0.63, 6.4, 7.5, 8.3], "optB88-vdW": [0.21, 0.64, 6.3, 7.4, 8.2], "RPBE": [0.22, 0.61, 6.5, 7.7, 8.4], "bonds_at_the_saddle": "C–H 1.46 Å", "log10_prefactor": 13.0}, {"step": "CHCHCHC* → CHCHC* + CH*", "times": "7/2", "rev-vdW-DF2": [-0.22, 0.89, 4.4, 6.0, 7.1], "r²SCAN+rVV10": [-0.3, 0.92, 4.0, 5.7, 6.8], "optB88-vdW": [-0.18, 0.94, 3.8, 5.5, 6.7], "RPBE": [-0.19, 0.93, 3.9, 5.6, 6.7], "bonds_at_the_saddle": "C–C 1.95 Å", "log10_prefactor": 13.7}, {"step": "CHCHC* → CHC* + CH*", "times": "7/2", "rev-vdW-DF2": [0.0, 1.27, 0.6, 2.9, 4.5], "r²SCAN+rVV10": [-0.08, 1.32, 0.2, 2.5, 4.1], "optB88-vdW": [0.05, 1.3, 0.4, 2.7, 4.3], "RPBE": [0.01, 1.29, 0.5, 2.8, 4.4], "bonds_at_the_saddle": "C–C 2.00 Å", "log10_prefactor": 14.1}, {"step": "CHC* + H* → C2H2*", "times": "7/2", "rev-vdW-DF2": [-0.56, 0.78, 5.0, 6.4, 7.4], "r²SCAN+rVV10": [-0.46, 0.82, 4.5, 6.0, 7.1], "optB88-vdW": [-0.61, 0.83, 4.4, 5.9, 7.0], "RPBE": [-0.61, 0.81, 4.7, 6.1, 7.1], "bonds_at_the_saddle": "C–H 1.48 Å", "log10_prefactor": 13.2}, {"step": "C2H2* → 2 CH*", "times": "7/2", "rev-vdW-DF2": [-0.63, 0.63, 6.7, 7.7, 8.5], "r²SCAN+rVV10": [-0.71, 0.61, 6.9, 7.9, 8.7], "optB88-vdW": [-0.56, 0.67, 6.2, 7.4, 8.2], "RPBE": [-0.58, 0.66, 6.4, 7.5, 8.3], "bonds_at_the_saddle": "C–C 2.33 Å", "log10_prefactor": 13.3}, {"step": "CH* + H* → CH2*", "times": "14", "rev-vdW-DF2": [0.74, 0.82, 3.5, 5.1, 6.3], "r²SCAN+rVV10": [0.85, 0.91, 2.5, 4.3, 5.6], "optB88-vdW": [0.67, 0.78, 3.9, 5.5, 6.5], "RPBE": [0.67, 0.77, 4.0, 5.5, 6.6], "bonds_at_the_saddle": "C–H 1.13 Å", "log10_prefactor": 12.3}, {"step": "CH2* + H* → CH3*", "times": "14", "rev-vdW-DF2": [0.09, 0.4, 8.4, 9.2, 9.7], "r²SCAN+rVV10": [0.17, 0.41, 8.4, 9.1, 9.7], "optB88-vdW": [0.0, 0.43, 8.1, 8.9, 9.5], "RPBE": [-0.06, 0.39, 8.6, 9.3, 9.8], "bonds_at_the_saddle": "C–H 1.51 Å", "log10_prefactor": 12.7}, {"step": "CH3* + H* → CH4*", "times": "14", "rev-vdW-DF2": [0.13, 0.71, 5.5, 6.8, 7.7], "r²SCAN+rVV10": [0.25, 0.75, 5.1, 6.5, 7.4], "optB88-vdW": [0.08, 0.77, 4.9, 6.3, 7.3], "RPBE": [-0.22, 0.69, 5.7, 7.0, 7.9], "bonds_at_the_saddle": "C–H 1.51 Å", "log10_prefactor": 13.0}, {"step": "CH4* → CH4(g)", "times": "14", "rev-vdW-DF2": [0.14, 0.14, 11.4, 11.5, 11.5], "r²SCAN+rVV10": [0.19, 0.19, 10.9, 11.0, 11.1], "optB88-vdW": [0.18, 0.18, 11.0, 11.1, 11.2], "RPBE": [-0.09, 0.0, 13.0, 13.1, 13.1], "log10_prefactor": 12.7}]}]}, "competing_reactions": {"fastest_steps_of_each_reactant_and_ligand": {"Ir(MeCp)(cod)*": [{"step": "Ir(MeCp)(cod)* → Ir(cyclo[CCH2CH2CHCHCH2CH2CH])(MeCp)* + H*", "values": "as above"}, {"step": "Ir(MeCp)(cod)* → Ir(cyclo[C(CH2)CHCHCHCH])(cod)* + H*", "rev-vdW-DF2": [-2.85, 0.61, 6.8, 7.9, 8.7], "r²SCAN+rVV10": [-3.22, 0.57, 7.2, 8.2, 8.9], "optB88-vdW": [-2.68, 0.7, 5.8, 7.1, 8.0], "RPBE": [-1.47, 0.61, 6.7, 7.9, 8.6], "bonds_at_the_saddle": "C–H 1.43 Å", "log10_prefactor": 13.2}, {"step": "Ir(MeCp)(cod)* → Ir(MeCp)(cod)(g)", "rev-vdW-DF2": [1.29, 1.29, 4.1, 6.5, 8.2], "r²SCAN+rVV10": [1.65, 1.65, 0.3, 3.4, 5.6], "optB88-vdW": [1.37, 1.37, 3.3, 5.9, 7.6], "RPBE": [-0.44, 0.0, 13.0, 13.1, 13.1], "log10_prefactor": 17.9}], "HI*": [{"step": "HI* → H* + I*, with no saddle by assumption", "note": "Many starts of HI* fell apart as they relaxed on the learned potential PET-MAD, so the simulation lets it split and rejoin with no saddle, beside any path that has one. DFT didn't test that.", "reaction_energy_eV": {"rev-vdW-DF2": -1.79, "r²SCAN+rVV10": -2.01, "optB88-vdW": -1.71, "RPBE": -1.63}}, {"step": "HI* → HI(g)", "rev-vdW-DF2": [0.71, 0.71, 7.5, 8.7, 9.5], "r²SCAN+rVV10": [0.86, 0.86, 5.9, 7.3, 8.3], "optB88-vdW": [0.7, 0.7, 7.6, 8.8, 9.5], "RPBE": [0.08, 0.08, 13.0, 13.1, 13.1], "log10_prefactor": 14.9}], "H2*": [{"step": "H2* → H2(g)", "values": "as above"}, {"step": "H2* → 2 H*", "values": "as above"}], "(MeCp)*": [{"step": "(MeCp)* → cyclo[C(CH2)CHCHCHCH]* + H*", "rev-vdW-DF2": [-0.49, 0.51, 9.1, 9.9, 10.4], "r²SCAN+rVV10": [-0.62, 0.43, 9.9, 10.5, 11.0], "optB88-vdW": [-0.43, 0.61, 8.0, 9.0, 9.6], "RPBE": [-0.32, 0.66, 7.5, 8.5, 9.3], "bonds_at_the_saddle": "C–H 1.38 Å", "log10_prefactor": 14.3}], "cod*": [{"step": "cod* → cyclo[CCH2CH2CHCHCH2CH2CH]* + H*", "rev-vdW-DF2": [-0.43, 0.13, 12.6, 12.6, 12.6], "r²SCAN+rVV10": [-0.46, 0.09, 13.0, 12.9, 12.9], "optB88-vdW": [-0.35, 0.25, 11.3, 11.5, 11.7], "RPBE": [-0.35, 0.22, 11.5, 11.8, 11.9], "bonds_at_the_saddle": "C–H 1.46 Å", "log10_prefactor": 13.7}, {"step": "cod* → cod(g)", "rev-vdW-DF2": [2.07, 2.07, -2.9, 0.9, 3.6], "r²SCAN+rVV10": [2.54, 2.54, -7.9, -3.2, 0.1], "optB88-vdW": [1.95, 1.95, -1.6, 2.0, 4.5], "RPBE": [-0.05, 0.0, 13.0, 13.1, 13.1], "log10_prefactor": 19.2}]}, "the_precursor_alone": {"about": "One dose and purge of the precursor on the clean face at 400 °C, in rev-vdW-DF2's simulation.", "gases_given_off_less_taken_up_per_nm2": {"H2(g)": 7.5, "Ir(MeCp)(cod)(g)": -1.3, "cyclo[C(CH2)CHCHCHCH](g)": 0.049}, "left_on_each_nm2": {"CCHCHC*": 2.9, "CCHCHCHC*": 1.3}, "one_of_its_routes": "Ir(MeCp)(cod)(g) → Ir(s) + CCHCHCHC* + 9/4 CCHCHC* + 23/4 H2(g)", "steps": [{"step": "Ir(MeCp)(cod)(g) → Ir(MeCp)(cod)*", "values": "as above"}, {"step": "Ir(MeCp)(cod)* → Ir(cyclo[CCH2CH2CHCHCH2CH2CH])(MeCp)* + H*", "values": "as above"}, {"step": "Ir(cyclo[CCH2CH2CHCHCH2CH2CH])(MeCp)* → Ir(MeCp)* + cyclo[CCH2CH2CHCHCH2CH2CH]*", "values": "as above"}, {"step": "cyclo[CCH2CH2CHCHCH2CH2CH]* → cyclo[CCH2CH2CHCCH2CH2CH]* + H*", "values": "as above"}, {"step": "cyclo[CCH2CH2CHCCH2CH2CH]* → cyclo[CCH2CH2CHCCHCH2CH]* + H*", "values": "as above"}, {"step": "cyclo[CCH2CH2CHCCHCH2CH]* → cyclo[CCCH2CH2CCHCH2CH]* + H*", "values": "as above"}, {"step": "cyclo[CCCH2CH2CCHCH2CH]* → cyclo[CCCH2CH2CCCH2CH]* + H*", "values": "as above"}, {"step": "cyclo[CCCH2CH2CCCH2CH]* → CCH2CH2CCCH2CHC*", "values": "as above"}, {"step": "CCH2CH2CCCH2CHC* → CCH2CH2CCCHCHC* + H*", "values": "as above"}, {"step": "CCH2CH2CCCHCHC* → CCH2CH2C* + CCHCHC*", "values": "as above"}, {"step": "Ir(MeCp)* → Ir(cyclo[C(CH2)CHCHCHCH])* + H*", "values": "as above"}, {"step": "Ir(cyclo[C(CH2)CHCHCHCH])* → Ir* + cyclo[C(CH2)CHCHCHCH]*", "values": "as above"}, {"step": "cyclo[C(CH2)CHCHCHCH]* → cyclo[C(CH)CHCHCHCH]* + H*", "values": "as above"}, {"step": "cyclo[C(CH)CHCHCHCH]* → cyclo[C(C)CHCHCHCH]* + H*", "values": "as above"}, {"step": "cyclo[C(C)CHCHCHCH]* → cyclo[C(C)CCHCHCH]* + H*", "values": "as above"}, {"step": "cyclo[C(C)CCHCHCH]* → CCHCHCHCC*", "values": "as above"}, {"step": "CCHCHCHCC* → CCHCHCHC* + C*", "values": "as above"}, {"step": "CCH2CH2C* → CCH2CHC* + H*", "values": "as above"}, {"step": "CCH2CHC* → CCHCHC* + H*", "values": "as above"}, {"step": "C* + H* → CH*", "times": "1/2", "values": "as above"}, {"step": "CH* + C* → CHC*", "times": "1/4", "values": "as above"}, {"step": "CHC* + CH* → CHCHC*", "times": "1/4", "values": "as above"}, {"step": "CHCHC* + C* → CCHCHC*", "times": "1/4", "values": "as above"}, {"step": "2 H* → H2*", "times": "23/4", "values": "as above"}, {"step": "H2* → H2(g)", "times": "23/4", "values": "as above"}, {"step": "Ir* → Ir(s)", "values": "as above"}]}, "by_thermodynamics": {"about": "Each reactant's most favourable overall reaction by itself or with the film, whatever its rate, among the calculated solids and this network's gases, by rev-vdW-DF2's free energy at 300 °C.", "Ir(MeCp)(cod)": {"reaction": "Ir(MeCp)(cod)(g) → Ir(s) + 37/4 C(s) + 19/4 CH4(g)", "electronic energy, and free energy at 200, 300 and 400 °C with each gas at 1 bar, in eV": {"rev-vdW-DF2": [-5.68, -8.34, -8.84, -9.31], "r²SCAN+rVV10": [-5.86, -8.53, -9.02, -9.5], "optB88-vdW": [-5.87, -8.53, -9.03, -9.5], "RPBE": [-5.0, -7.67, -8.16, -8.64]}, "agreement": "The functionals agree on the sign at 300 °C, where they differ by up to 0.87 eV, or 10% of its mean size."}, "HI": "none", "H2": "none"}, "decomposition_in_the_gas": {"method": "Single points in Gaussian bases in our DFT code, on PBE0-D3(BJ) structures, for the single steps that a search with the learned potential OrbMol-v2 found likeliest. Saddles have transition-state theory's rates, and bonds that break without one a ceiling, from rejoining at every collision. The rates are for 10 Pa of the vapour in 100 Pa of N2, and are forward ones alone, so less is lost where the products rejoin. Surfaces, chains and routes of several steps aren't counted, and can be far faster. Against 5 measured rates of silanes' and aluminium alkyls' eliminations at high pressure, the rates were off by a mean factor of 18.1 in ωB97M-V, 19.8 in PBE0-D3(BJ) and 86.0 in r²SCAN-D4. As free-energy barriers, in ωB97M-V, 8 differences between them of over 0.2 eV (0.68 on average) were 29% off, and 100% had the right sign. So ωB97M-V missed our pass mark (tenfold, with differences under 50% off and 85% right in sign). No transition metal's rate was checked, nor the slowing at low pressure. These rates aren't in the simulation.", "Ir(MeCp)(cod)": {"fastest_at_400_°C": "Ir(MeCp)(cod) → Ir(cyclo[CH2CH2CHCHCH2CHCHCH])(MeCp) + H", "doubts": ["A cyclic diene can pass its hydrogens to the metal and on to another ligand, or lose them as H2, in several steps, which the total lacks."], "log10 of a ceiling on the calculated channels' forward rate per second at 200, 300 and 400 °C": {"ωB97M-V": [-23.8, -17.2, -12.4], "PBE0-D3(BJ)": [-21.4, -15.3, -10.9], "r²SCAN-D4": [-20.0, -14.2, -10.0], "ωB97M(2)": [-23.6, -16.8, -12.2]}}, "HI": {"fastest_at_400_°C": "HI → H + I", "log10 of a ceiling on the calculated channels' forward rate per second at 200, 300 and 400 °C": {"ωB97M-V": [-24.1, -18.8, -15.0], "PBE0-D3(BJ)": [-24.3, -18.9, -15.1], "r²SCAN-D4": [-24.6, -19.2, -15.3], "ωB97M(2)": [-24.9, -19.4, -15.6], "CCSD(T)": [-25.1, -19.6, -15.7]}}, "H2": {"fastest_at_400_°C": "H2 → 2 H", "log10 of a ceiling on the calculated channels' forward rate per second at 200, 300 and 400 °C": {"ωB97M-V": [-39.8, -31.6, -25.8], "PBE0-D3(BJ)": [-38.0, -30.1, -24.5], "r²SCAN-D4": [-39.4, -31.3, -25.6], "ωB97M(2)": [-39.8, -31.6, -25.8], "CCSD(T)": [-40.2, -31.9, -26.1]}}}}, "simulated_growth": {"about": "Simulated every 25 °C. Growth is the metal's atoms a nm² in the last cycle, and counts from 0.15. It's unlimited, as in chemical vapour deposition, if it's over 30 or if a dose of the precursor by itself still deposits over a quarter as much after 200 to 1,900 s of it, on the shared steps, which lack any traps or routes that this cycle's add. That deposit may then still be changing, by tenfold or more. What one reactant deposits otherwise is named at about that share, and etching is a net loss of the metal. Such rates assume an endless supply of gas. Self-limited growth needn't be saturated, since the cycle may clear the residues that stop a reactant by itself. A window is where growth is self-limited, the metal's share of the deposit is within 9 at.% of the film's, the precursor doesn't go on depositing with its residues, and no foreign solid is named. One is named only if it's favoured at the end of every dose (in unlimited growth, of the precursor's), among the elements and the incomplete set of compounds, nearly all binary, that were calculated. The face also has to hold over one atom a nm² of each of its foreign elements, even if only in whole ligands, so a solid may be favoured within a window too. Of several, the one that gains most for each of its atoms is named, though another may be more stable. Wherever growth passed those tests as self-limited, up to five cycles were also run with the precursor's dose 100 times as long, and likewise with that of any co-reactant with Al or Zn. The precursor's part of a deposit is its metal, and that co-reactant's is all the rest. Unless that part was then under 4.5 atoms a nm², or under 7.5 times the usual growth, whole runs followed with the dose 10 and 100 times as long, and one that swings gives its mean. A rise from one length to the next is steep if each usual dose's length adds over 0.15 atoms a nm², and over a quarter of the usual growth. Growth doesn't count as self-limited where that part passes 45 atoms a nm² (80 for the precursor on a metal, with a co-reactant of Si or B, or with one of Al or Zn where the precursor alone deposits under 0.15) with or after a steep rise, even if it then levels off. Where the hundredfold dose gave under 45, but over 13.5 and over 22.5 times the usual growth, a dose 1,000 times as long was run too, which counts only if its own rise is steep. All those runs start from the clean face, which a longer dose can poison sooner, so a rise can be missed. The amounts are given up to 400 °C, and not for the further runs. All four functionals put every checked deposition from a halide, a carbonyl or RuO4 too far uphill, by about half of its enthalpy's mean size, so a lack of growth, or etching, may be false even where they agree.", "doubt": "The precursor's carbon has no sink in the model's main runs, so any that stays shuts the face, and limits the growth by assumption. A lack of deposition by the precursor alone, or a window's upper end, is therefore no sign that it's stable. In the other limit, if its carbon can also become graphite with no barrier, which may be too easy, the precursor alone first goes on depositing at 400 °C in rev-vdW-DF2. Only bare C atoms and chains become graphite, so any other fragments can jam the face, and delay that by over 100 K.", "rev-vdW-DF2": {"outcomes": {"50 °C": "no growth of Ir", "75 °C": "no growth of Ir, with solid C favoured", "100 to 200 °C": "no growth of Ir", "225 to 350 °C": "no growth of Ir, with solid C favoured", "375 to 650 °C": "self-limited growth, with solid C favoured"}, "°C": [100, 150, 200, 250, 300, 350, 400], "Ir in a cycle": [0, 0, 0, 0.012, 0, 0.068, 0.5], "Ir from the precursor alone, with no sink for its carbon": [0, 0, 0, 0.013, 0, 0, 0], "Ir from the precursor alone, if its residues can form solids, and its carbon graphite, with no barrier": [0, 0, 0, 0.013, 0, 0, 0.7], "still_changing_in_the_last_cycle": "300 °C", "C left in broken ligands by its first dose": [12, 12, 12, 12, 15, 18, 18], "at_350_°C_where_the_cycles_give_no_growth": {"left_on_each_nm2": {"I*": 3.8, "CCHCHCHC*": 3.5, "C*": 0.25, "CCHCHC*": 0.21}, "most_limiting_step": "CH3* + H* → CH4*, in the dose and purge of H2. Its barrier on the bare face is 0.71 eV. Made ten times faster both ways, it raises the growth a few cycles later from 0.068 to 0.63, the most of 33 tried that pile up no residue. Over the last 20 of 200 more cycles the mean growth is 0.65 with that haste, and 0.068 without."}}, "r²SCAN+rVV10": {"outcomes": {"50 to 300 °C": "no growth of Ir", "325 to 650 °C": "self-limited growth"}, "°C": [100, 150, 200, 250, 300, 350, 400], "Ir in a cycle": [0, 0, 0, 0.013, 0, 0.62, 1.2], "Ir from the precursor alone, with no sink for its carbon": [0, 0, 0, 0, 0, 0, 0], "Ir from the precursor alone, if its residues can form solids, and its carbon graphite, with no barrier": [0, 0, 0, 0.005, 0, 0, 0.67], "still_changing_in_the_last_cycle": "275 °C", "earlier_cycles_that_did_grow_where_the_last_doesn't,_if_ten_or_more": {"300 °C": 10}, "C left in broken ligands by its first dose": [12, 12, 12, 12, 13, 18, 18], "at_300_°C_where_the_cycles_give_no_growth": {"left_on_each_nm2": {"I*": 4.6, "CCHCHCHC*": 3.9}, "most_limiting_step": "None was confirmed. Making CHCHC* → CHC* + CH* ten times faster both ways raises the growth a few cycles later from 0.00028 to 0.00048, the most of 5 tried that pile up no residue, but that gain fades. Over the last 20 of 200 more cycles the mean growth is 3.6e-05 with that haste, and 3.7e-05 without. No other step was followed so long."}}, "optB88-vdW": {"outcomes": {"50 to 125 °C": "no growth of Ir, with solid C favoured", "150 to 200 °C": "no growth of Ir", "225 to 350 °C": "no growth of Ir, with solid C favoured", "375 to 600 °C": "self-limited growth, with solid C favoured", "625 to 650 °C": "self-limited growth"}, "°C": [100, 150, 200, 250, 300, 350, 400], "Ir in a cycle": [0, 0, 0.005, 0.011, 0.024, 0.12, 0.42], "Ir from the precursor alone, with no sink for its carbon": [0, 0, 0, 0.015, 0, 0, 0], "Ir from the precursor alone, if its residues can form solids, and its carbon graphite, with no barrier": [0, 0, 0, 0.017, 0, 0, 0], "C left in broken ligands by its first dose": [12, 12, 12, 13, 19, 20, 20], "at_350_°C_where_the_cycles_give_no_growth": {"left_on_each_nm2": {"I*": 3.7, "CCHCHCHC*": 3.2, "C*": 0.62, "CCHCHC*": 0.052}, "most_limiting_step": "CH3* + H* → CH4*, in the dose and purge of H2. Its barrier on the bare face is 0.77 eV. Made ten times faster both ways, it raises the growth a few cycles later from 0.12 to 0.55, the most of 35 tried that pile up no residue. Over the last 20 of 200 more cycles the mean growth is 0.56 with that haste, and 0.12 without."}}, "RPBE": {"outcomes": {"50 to 650 °C": "no growth of Ir"}, "°C": [100, 150, 200, 250, 300, 350, 400], "Ir in a cycle": [0, 0, 0, 0, 0, 0, 0], "Ir from the precursor alone, with no sink for its carbon": [0, 0, 0, 0, 0, 0, 0], "Ir from the precursor alone, if its residues can form solids, and its carbon graphite, with no barrier": [0, 0, 0, 0, 0, 0, 0], "C left in broken ligands by its first dose": [0, 0, 0, 0, 0, 0, 0], "at_400_°C_where_the_cycles_give_no_growth": {"left_on_each_nm2": {}, "most_limiting_step": "Ir(MeCp)(cod)* → Ir(cyclo[C(CH2)CHCHCHCH])(cod)* + H*, in the dose and purge of Ir(MeCp)(cod). Its barrier on the bare face is 0.61 eV. Made ten times faster both ways, it raises the growth a few cycles later from 2.8e-08 to 2.9e-07, the most of 33 tried that pile up no residue. Over the last 20 of 200 more cycles the mean growth is 2.9e-07 with that haste, and 2.8e-08 without."}}, "rev-vdW-DF2, if every adsorbate crowds every other": {"50 to 225 °C": "no growth of Ir", "250 to 375 °C": "no growth of Ir, with solid C favoured", "400 to 550 °C": "self-limited growth, with solid C favoured", "575 to 650 °C": "self-limited growth"}, "rev-vdW-DF2, if a metal atom can join or leave the film with one halogen, as at a kink": {"50 °C": "no growth of Ir", "75 °C": "no growth of Ir, with solid C favoured", "100 to 200 °C": "no growth of Ir", "225 to 350 °C": "no growth of Ir, with solid C favoured", "375 to 650 °C": "self-limited growth, with solid C favoured"}}, "one_simulated_cycle": {"about": "Cycle 13 of rev-vdW-DF2's simulation at 400 °C, on each nm². Only the largest amounts are given.", "doses": [{"dose": "Ir(MeCp)(cod)", "gases_given_off_less_taken_up": {"H2(g)": 2.4, "Ir(MeCp)(cod)(g)": -0.5}, "left_after_its_purge": {"I*": 3.2, "CCHCHCHC*": 2.1, "CCHCHC*": 2.1}}, {"dose": "HI", "gases_given_off_less_taken_up": {"HI(g)": -340000, "H2(g)": 170000, "I2(g)": 170000, "I(g)": 42}, "left_after_its_purge": {"I*": 6.1, "CCHCHCHC*": 2.1, "CCHCHC*": 2.0}}, {"dose": "H2", "gases_given_off_less_taken_up": {"H2(g)": -12, "CH4(g)": 5.8, "HI(g)": 2.9, "C2H4(g)": 0.55}, "left_after_its_purge": {"I*": 3.2, "C*": 1.9, "CCHCHCHC*": 1.6, "CCHCHC*": 0.45}}]}, "simulated_window_up_to_400_°C": {"rev-vdW-DF2": "none", "r²SCAN+rVV10": "325 to 400 °C", "optB88-vdW": "none", "RPBE": "none", "agreement": "The functionals disagree on whether there is one.", "rev-vdW-DF2, if every adsorbate crowds every other": "none", "rev-vdW-DF2, if a metal atom can join or leave the film with one halogen, as at a kink": "none", "what the precursor's own deposition leaves of each window if its carbon can also become graphite with no barrier": {"r²SCAN+rVV10": "325 to 375 °C"}, "self-limited growth, without the window's other conditions": {"rev-vdW-DF2": "375 to 400 °C", "r²SCAN+rVV10": "325 to 400 °C", "optB88-vdW": "375 to 400 °C", "RPBE": "none"}}}